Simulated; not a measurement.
{"formula": "K6PbF8", "space_group": "R-3", "property": "orbital make-up of the electronic states", "method": {"name": "r²SCAN, with Löwdin's projections of the states", "program": "our DFT code", "known_error": "In our tests on 61 crystals, our DFT code and VASP agreed within 0.05 eV on a centre and 1 point on a share nine times in ten, but another choice of orbitals often changes a share by 10 to 60% of itself, and typically moves a centre by 0.1 eV, or by 0.3 for an early metal's d and 0.7 for a metal's p."}, "notes": ["Our DFT code projects the states on free atoms' orbitals, made orthogonal by Löwdin's method, and our own script averages over energy, so counts and shares are approximate.", "A shell's centre is the mean energy of the middle 80% of its filled states, over all its element's atoms, and its marks are the means around their 10% and 90% points. Its count includes its share of the bonds, so a formally empty shell has one too.", "What a shell has below the lowest energy that is counted, as in the 2s bands of N, O and F, is left out, so its count can be short.", "Energies are from the valence-band top, and states are counted down to −12 eV, or −17 for K 3p and Pb 6s. A shell may have gaps between its marks, so its centre is a mean and needn't be a level. Weight in a distant band can pull a mark far out, and the centre too.", "The shares of the highest filled and the lowest empty state are means over any states that are degenerate with them. Those within 0.3 eV can differ, since a flatter band nearby can outweigh that state.", "These states are calculated without spin–orbit coupling, which would split Pb 6p.", "The remaining notes are on the crystal's structure and ground state.", "Without spin–orbit coupling, the gap in r²SCAN of a halide of Tl or Pb is typically about 10% too narrow.", "With spin–orbit coupling a gap in r²SCAN is usually too narrow, so it needn't be nearer the real one than the gap without."], "caution": "Some of these results are doubtful; see the notes after them.", "structure": {"cell": {"a": 7.777, "c": 16.069}, "sites": [["K", "18f", 0.0179, 0.4126, 0.9166], ["Pb", "3a", 0, 0, 0], ["F", "6c", 0, 0, 0.3364], ["F", "18f", 0.0119, 0.2613, 0.088]], "relaxed_in": "r²SCAN", "starting_structure": "a calculated one from the Alexandria database"}, "values": {"filled_shells": {"K 3p": {"electrons_per_atom": 6.0, "centre_eV": -11.28, "lower_mark_eV": -11.6, "upper_mark_eV": -11.0}, "Pb 6s": {"electrons_per_atom": 1.8, "centre_eV": -4.67, "lower_mark_eV": -6.4, "upper_mark_eV": 0.0}, "Pb 6p": {"electrons_per_atom": 0.7, "centre_eV": -3.0, "lower_mark_eV": -5.2, "upper_mark_eV": -2.9}, "F 2p": {"electrons_per_atom": 5.8, "centre_eV": -1.94, "lower_mark_eV": -2.8, "upper_mark_eV": -1.0}}, "shares_within_0.3_eV_of_the_valence_band_top_percent": {"F 2p": 67, "Pb 6s": 29, "the rest": 5}, "shares_within_0.3_eV_of_the_conduction_band_bottom_percent": {"Pb 6p": 44, "F 2p": 9, "Pb 6s": 1, "the rest": 46}, "shares_of_the_highest_filled_state_percent": {"F 2p": 67, "Pb 6s": 30, "the rest": 3}, "shares_of_the_lowest_empty_state_percent": {"Pb 6p": 44, "F 2p": 9, "the rest": 47}}, "ground_state": {"method": "r²SCAN", "program": "our DFT code", "energy_above_hull_meV_per_atom": 53, "magnetic_order": "none"}, "notes_on_the_results": {"notes": ["The highest energy at which K 3p holds most of the states is −10.90 eV, and the next band begins 4.50 eV above that.", "The rest of the states lies in shells that aren't named, such as most elements' outer s, or in no orbital, as between the atoms. At the conduction-band bottom it is so large that the named shells are a poor description. Most metals' empty p shells aren't projected on, so their neighbours' counts and shares take in part of that weight."]}, "run_times": {"this_property": ["Our DFT code, r²SCAN single point with density of states (15 atoms, 4×4×4 k-mesh, 9×9×9 k-mesh for the density of states): 20 s on 16 vCPUs (Intel Xeon)."]}}